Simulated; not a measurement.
{"step": "CH3CH(CH3)OH* → CH3C(CH3)OH* + H*", "covered_by": "PF3*, 3 in the cell, or 3.0 a nm²", "face": "Rh(111)", "about": "Part of a network of reactions for the thermal atomic layer deposition of Rh on itself. The slab was cut from the crystal at rev-vdW-DF2's lattice (a = 3.811 Å), and is 6.6 Å thick, with its lowest 50% of atoms held. In rev-vdW-DF2's tests of this slab with Cl, CO and an adatom, a finer k-mesh than the energies' moved an energy of adsorption by up to 0.01 eV (0.6%), a wider cell (where the site was the same) by 0.04 eV (2.1%), and more held layers by 0.06 eV (3.0%), where the percentages are of those energies' mean size. The clean slab has no moment in rev-vdW-DF2, but r²SCAN+rVV10 has a magnetic state that is 3 meV an atom lower, which isn't used.", "method": "Plane-wave PAW DFT in our DFT code. rev-vdW-DF2 made the structures and vibrations, from starts that learned potentials proposed, and r²SCAN+rVV10, optB88-vdW and RPBE are single points on those structures. optB88-vdW is close kin to rev-vdW-DF2, so their agreement shows little. RPBE has no dispersion, so it binds large fragments too weakly, to the slab and to each other. A star marks what is adsorbed. Energies are electronic, with no zero-point energy unless they say so. PET-MAD ran with D3 dispersion. The slab is Rh64, with its lowest 32 atoms held, in a cell of 1.01 nm² by 25 Å, with a dipole correction. Its k-mesh is 2×2 shifted for structures and 3×3 shifted for energies, which are extrapolated from a Gaussian smearing of 0.2 eV. Each energy had a search for lower electronic states. rev-vdW-DF2's also tested for a magnet, and the other methods have spin only where it found one. In a bond or a structure the slab's atoms are marked (s) and the layer's (l), and z is from the slab's highest atom under the layer alone. Atoms count as bonded within 1.22 times the sum of their covalent radii plus 0.1 Å, and hollows of different stacking aren't told apart. Wavenumbers are with the slab held still, so by the reduced mass the stretch of a bond to one of its atoms is too low, by up to about half where that atom is much the lighter. The layer is held still too, so the stretch of a heavy atom's bond to one of its light atoms can be several times too low. The layer's copies are spectators, and whatever the equation names is added to them. Every structure has that same count, which stay whole on the slab but are arranged anew, and its energy is taken against the layer alone, as its own search arranged it, which needn't be the lowest way. What is added can squeeze the spectators into the rest of a small cell, which can cost more than on a wide face at this coverage. Only a metal atom that is added, bare or in a complex, may bond to spectators, and not if one of its ligands is their like. Any other bond to one counts as another species, and so as another step. Whether such a layer would form, or last at a process's temperature, isn't tested here. Each reactant and product is at its lowest found, in a cell of its own with the whole layer.", "the_layer_alone_in_rev-vdW-DF2": {"copies_by_their_bonds": {"P to 1 Rh": 3}}, "search": "The learned potential PET-MAD began 18 scans and 40 guesses with the bonds half made, tried tops in 112 further arrangements of the spectators, and refined the lowest. DFT tried 3 of its lowest paths, and a lower one may exist. Moves between sites, of the spectators too, are taken to be faster than the step.", "known_errors": ["Against 15 barriers of small molecules on Ru, Rh, Ir and NiAl, derived from measurements (three are those of functionals that match molecular beams, one of them RPBE), the mean absolute error was 0.41 eV (46% of the mean size) in rev-vdW-DF2, 0.50 (55%) in r²SCAN+rVV10, 0.35 (39%) in optB88-vdW and 0.16 (18%) in RPBE. On average rev-vdW-DF2 put the 7 from the gas 0.56 eV (77%) too low, the 5 splittings on the surface 0.29 eV (31%) too low and the 3 recombinations 0.28 eV (22%) too high. In rev-vdW-DF2, 29 differences between them of over 0.2 eV (0.87 on average) were 58% off, and 86% had the right sign. So rev-vdW-DF2 missed our pass mark (0.2 eV and 25%, with differences under 50% off and 85% right in sign). RPBE met it. Trends between faces are barely tested. No measured case had a halogen, a precursor or a large ligand, or was on Mo or a silicide.", "That check is of clean faces. Among spectators only two values were checked, water's binding among O on Ru and CO's barrier to burning among O on Rh (with 0.44 of a layer, against the measured 0.5), and the mean absolute error was 0.18 eV (20% of the mean size) in rev-vdW-DF2, 0.33 (37%) in r²SCAN+rVV10, 0.18 (21%) in optB88-vdW and 0.27 (30%) in RPBE. These are too few for a pass.", "A lower arrangement may exist. A fragment that is no step's reactant has seldom had such a start.", "Of 161 random states and tops on covered faces, a search twice as long from another seed found one lower by over 0.1 eV for 29 (18%), by 1.12 eV at most, and only a higher one for 25. It found one for 1 of the 2 that had none.", "In 14 random cases with no spin in the narrower cells, VASP's r²SCAN+rVV10 gave the saddles' heights over their two ends within 0.008 eV of this program's on average (1.0% of their mean size), and 0.04 eV at worst."], "outcome": "The top is a saddle that was converged on DFT's forces, with a negative curvature along its mode. DFT relaxations from its two sides gave the structures before and after it. Those could stop at 0.05 eV/Å, so either may be a shelf and no true minimum.", "top_above_the_reactants_eV": {"covered": {"rev-vdW-DF2": 0.8, "r²SCAN+rVV10": 0.76, "optB88-vdW": 0.9, "RPBE": 1.2, "range": "0.44 eV, 48% of their mean size (0.14 eV without RPBE)"}, "clean": {"rev-vdW-DF2": 0.79, "r²SCAN+rVV10": 0.76, "optB88-vdW": 0.88, "RPBE": 1.1}}, "top_above_the_free_molecule_eV": {"covered": {"rev-vdW-DF2": -0.19, "r²SCAN+rVV10": -0.44, "optB88-vdW": -0.24, "RPBE": 1.29, "range": "1.73 eV, 320% of their mean size (0.25 eV without RPBE)", "signs": "differ, but only by RPBE's"}, "clean": {"rev-vdW-DF2": -0.04, "r²SCAN+rVV10": -0.27, "optB88-vdW": -0.02, "RPBE": 1.16}}, "rise_of_the_top_from_the_clean_face_eV": {"rev-vdW-DF2": -0.15, "r²SCAN+rVV10": -0.16, "optB88-vdW": -0.22, "RPBE": 0.13, "range": "0.35 eV, 212% of their mean size (0.07 eV without RPBE)", "signs": "differ, but only by RPBE's"}, "rates": {"about": "By transition-state theory, at kT/h over the highest in free energy of the top and the two sides, with no tunnelling, diffusion or count of equivalent paths. Where two fragments meet, a constant is per site, and is to be multiplied by both coverages. The adsorbate's atoms vibrate harmonically on a rigid slab, with imaginary modes and those under 50 cm⁻¹ raised to that, which understates the entropy of what is loosely bound. They leave out the layer's own vibrations and the entropy of its arrangements. The products apart have no energy here, so no rise to them is counted.", "°C": [200, 300, 400], "forward": {"rev-vdW-DF2_zero_point_change_to_the_top_eV": -0.17, "rev-vdW-DF2_prefactor_over_the_top_at_300_°C_per_s": "2.1e+12", "log10_rate_constant_per_s": {"rev-vdW-DF2": [5.5, 6.7, 7.6], "r²SCAN+rVV10": [6.0, 7.2, 8.0], "optB88-vdW": [4.5, 5.9, 6.9], "RPBE": [1.3, 3.2, 4.7], "range": [4.7, 4.0, 3.3], "range_without_RPBE": [1.5, 1.3, 1.1]}}, "from_the_gas": {"about": "Of an ideal gas that is trapped at every collision, and then either leaves or takes this step, on 15 sites a nm². It assumes a free way to where the path begins, which may be a ready hole in the layer, so the real chance may be orders of magnitude lower.", "collisions_per_site_and_s_at_10_Pa": [10000.0, 9500.0, 8700.0], "log10_chance_per_collision_if_the_way_in_is_free": {"rev-vdW-DF2": [-1.3, -1.7, -1.9], "r²SCAN+rVV10": [0.0, -0.1, -0.3], "optB88-vdW": [-0.8, -1.2, -1.6], "RPBE": [-17.0, -14.7, -13.0], "range": [17.0, 14.6, 12.7], "range_without_RPBE": [1.3, 1.6, 1.6]}}}, "in_rev-vdW-DF2": {"apart": {"CH3CH(CH3)OH*": "O to 1 Rh", "H*": "H to 3 Rh"}, "along_the_path": {"before": {"eV_against_the_top_on_the_structures_mesh": -0.73, "parting_C5–H6_Å": 1.12, "bonded": "O to 1 Rh"}, "top": {"eV_against_the_top_on_the_structures_mesh": 0.0, "parting_C5–H6_Å": 1.53, "bonded": "C to 1 Rh; H to 1 Rh; O to 1 Rh"}, "after": {"eV_against_the_top_on_the_structures_mesh": -0.77, "parting_C5–H6_Å": 2.54, "bonded": "C to 1 Rh; H to 3 Rh; O to 1 Rh"}}, "at_the_top": {"bonds_to_the_slab_Å": {"C5–Rh(s)": [2.36], "H6–Rh(s)": [1.61], "O11–Rh(s)": [2.37]}, "own_bonds_Å": {"C1–C5": 1.51, "C5–C7": 1.53, "C5–O11": 1.44}, "bader_charge_e": 0.15, "bader_charges_e": {"C1": 0.04, "C5": 0.36, "C7": 0.01, "O11": -1.02}, "work_function_eV": {"the_layer_alone": 5.61, "with_it": 4.93}, "wavenumbers_cm-1": "838i 73 85 99 103 196 251 274 320 358 406 454 493 496 745 899 926 974 1055 1091 1136 1308 1347 1364 1394 1402 1428 1437 1977 2901 2928 2959 3004 3014 3026 3518", "to_the_nearest_spectators_Å": ["H12–F(l) 2.30", "H2–F(l) 2.45", "H12–F(l) 2.60"], "structure_Å": "C1 0.00 0.00 2.78; H2 0.46 -0.80 2.17; H3 0.37 -0.11 3.81; H4 -1.09 -0.15 2.77; C5 0.35 1.38 2.26; H6 -0.71 1.91 1.30; C7 -0.15 2.48 3.20; H8 0.05 3.48 2.79; H9 -1.23 2.39 3.36; H10 0.37 2.37 4.17; O11 1.78 1.48 2.12; H12 2.04 2.41 2.29; Rh(s) -0.12 1.27 -0.05; Rh(s) 2.53 1.28 -0.11; F(l) 2.35 4.60 2.94; F(l) 2.10 -2.40 3.04; F(l) 4.56 2.35 2.96"}}, "doubts": ["The barrier to getting through the layer from the gas has no estimate here, and may be what limits this step."], "run_times": ["a search for a fragment's layers with the learned potential PET-MAD (96 atoms): 1,648 s on 16 vCPUs (AMD EPYC).", "anneals by molecular dynamics, and relaxations with a learned potential, and not DFT (76 atoms): 96 s on one shared H100.", "relaxations with a learned potential, and not DFT (76 atoms): 1 s on one shared H100.", "rev-vdW-DF2 relaxation of a slab in our DFT code, 4 runs (76 atoms): 60 to 144 s each on 16 vCPUs (AMD EPYC).", "rev-vdW-DF2 single point on a slab in our DFT code, with a search for lower electronic states, 4 runs (76 to 88 atoms): 34 to 602 s each on 16 vCPUs (AMD EPYC, Intel Xeon).", "a search for a fragment's poses with the learned potential PET-MAD (76 atoms): 473 s on 16 vCPUs (AMD EPYC).", "a search for a step's saddles with the learned potential PET-MAD, 2 runs (76 to 88 atoms): 1,093 to 1,231 s each on 16 vCPUs (AMD EPYC).", "a search for a fragment's poses among spectators with the learned potential PET-MAD (88 atoms): 319 s on 16 vCPUs (AMD EPYC).", "rev-vdW-DF2 search for a saddle and its ends in our DFT code, with the learned potential PET-MAD choosing the steps (88 atoms): 1,565 s on 16 vCPUs (Intel Xeon).", "r²SCAN+rVV10 single point on a slab in our DFT code, with a search for lower electronic states, 2 runs (76 to 88 atoms): 227 to 355 s each on 16 vCPUs (AMD EPYC, Intel Xeon).", "optB88-vdW single point on a slab in our DFT code, with a search for lower electronic states, 2 runs (76 to 88 atoms): 82 to 93 s each on 16 vCPUs (AMD EPYC).", "RPBE single point on a slab in our DFT code, with a search for lower electronic states, 2 runs (76 to 88 atoms): 60 to 105 s each on 16 vCPUs (AMD EPYC, Intel Xeon).", "rev-vdW-DF2 force constants of an adsorbate by finite differences in our DFT code, 2 runs (88 atoms): 847 to 1,015 s each on 16 vCPUs (Intel Xeon)."]}